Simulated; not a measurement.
{"formula": "PdCr2O6", "space_group": "Pnnm", "property": "orbital make-up of the electronic states", "method": {"name": "r²SCAN+U (U = 1 eV on Cr), with Löwdin's projections of the states", "program": "our DFT code", "known_error": "In our tests on eleven compounds of Cr to Ni, VASP's U, which acts on other orbitals than our DFT code's, gave the d states 1 to 9 points more of the valence edge, in one made the lowest empty state another band's, and moved the d states' centre up by up to 0.4 eV and the anion's p down by up to 0.6 in the five where those were compared, while another choice of orbitals often changes a share by 10 to 60% of itself."}, "notes": ["Our DFT code projects the states on free atoms' orbitals, made orthogonal by Löwdin's method, and our own script averages over energy, so counts and shares are approximate.", "A shell's centre is the mean energy of the middle 80% of its filled states, over all its element's atoms, and its marks are the means around their 10% and 90% points. Its count includes its share of the bonds, so a formally empty shell has one too.", "What a shell has below the lowest energy that is counted, as in the 2s bands of N, O and F, is left out, so its count can be short.", "Energies are from the valence-band top, and states are counted down to −12 eV. A shell may have gaps between its marks, so its centre is a mean and needn't be a level. Weight in a distant band can pull a mark far out, and the centre too.", "The U lowers the filled states of the shell that it acts on and raises the empty ones, so these figures depend on its size.", "The shares of the highest filled and the lowest empty state are means over any states that are degenerate with them. Those within 0.3 eV can differ, since a flatter band nearby can outweigh that state.", "The rest of the states lies in shells that aren't named, such as most elements' outer s, or in no orbital, as between the atoms. Most metals' empty p shells aren't projected on, so their neighbours' counts and shares take in part of that weight.", "The remaining notes are on the crystal's structure and ground state.", "r²SCAN+U can choose the wrong magnetic order, or give one to a crystal that really has none."], "caution": "The crystal's structure or ground state is in some doubt; see the notes after the results.", "structure": {"cell": {"a": 4.496, "b": 5.086, "c": 8.097}, "sites": [["Pd", "2a", 0, 0, 0], ["Cr", "4f", 0, 0.5, 0.1884], ["O", "4g", 0.1988, 0.3447, 0], ["O", "8h", 0.2382, 0.8257, 0.1751]], "relaxed_in": "r²SCAN+U (U = 1 eV on Cr)", "starting_structure": "a calculated one from the Alexandria database"}, "values": {"filled_shells": {"Pd 4d": {"electrons_per_atom": 7.8, "centre_eV": -4.18, "lower_mark_eV": -6.7, "upper_mark_eV": -1.1}, "Cr 3d": {"electrons_per_atom": 3.9, "centre_eV": -3.26, "lower_mark_eV": -6.2, "upper_mark_eV": -0.7}, "O 2p": {"electrons_per_atom": 4.8, "centre_eV": -3.61, "lower_mark_eV": -6.3, "upper_mark_eV": -1.0}}, "shares_within_0.3_eV_of_the_valence_band_top_percent": {"O 2p": 60, "Cr 3d": 31, "Pd 4d": 6, "the rest": 3}, "shares_within_0.3_eV_of_the_conduction_band_bottom_percent": {"Cr 3d": 51, "O 2p": 41, "Pd 4d": 3, "the rest": 4}, "shares_of_the_highest_filled_state_percent": {"O 2p": 60, "Cr 3d": 38, "the rest": 2}, "shares_of_the_lowest_empty_state_percent": {"Cr 3d": 54, "O 2p": 39, "Pd 4d": 3, "the rest": 4}}, "ground_state": {"method": "r²SCAN+U", "program": "our DFT code", "energy_above_hull_meV_per_atom": 54, "magnetic_order": "antiferromagnetic"}, "notes_on_the_results": {"notes": ["The remaining notes are on the crystal's structure and ground state.", "The electrons with a U may settle in several states, and this is the lowest that a search found in this cell.", "In our tests on oxides of tetravalent or pentavalent Cr, so narrow a gap in r²SCAN with a U was typically a quarter of HSE06's. So it may be several times too narrow, though the only one that we could set against measurement was too wide."]}, "run_times": {"this_property": ["Our DFT code, r²SCAN+U single point with density of states (18 atoms, 168 k-points, 1,001-point k-mesh for the density of states, spin-polarised): 78 s on 16 vCPUs (AMD EPYC)."]}}